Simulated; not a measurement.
{"formula": "Ag3NbS4", "space_group": "Pmn2_1", "property": "electric field gradients and quadrupole couplings", "method": {"name": "r²SCAN", "program": "dft", "known_error": "In our tests on 74 crystals, 83 quadrupole couplings of various elements lay typically 10% from the measured ones, and within 25% four times in five, though small ones can be far off."}, "notes": ["The gradients are for atoms at rest. Vzz is the tensor's principal value of largest size. A coupling is the size of eQVzz/h, for the isotope's tabulated quadrupole moment Q (Stone, IAEA, INDC(NDS)-0833, 2021). A site's number counts its element's sites in the structure's order.", "The remaining notes are on the crystal's structure and ground state.", "r²SCAN puts Cu's and Ag's filled d levels too high, so such a compound's gap is typically 0.6 to 1.1 eV too narrow, and can close."], "caution": "Some of these results are doubtful; see the notes after them.", "values": {"sites": {"Ag1": {"Vzz_1e21_V_per_m2": 3.09, "asymmetry": 0.34}, "Ag2": {"Vzz_1e21_V_per_m2": 3.4, "asymmetry": 0.78}, "Nb": {"Vzz_1e21_V_per_m2": 0.53, "asymmetry": 0.1, "Vzz_axis": "at 46° to its shortest bond (to S)", "isotope": "93Nb", "quadrupole_coupling_size_MHz": 4.13, "highest_NQR_line_MHz": 0.687}, "S1": {"Vzz_1e21_V_per_m2": -1.56, "asymmetry": 0.89, "isotope": "33S", "quadrupole_coupling_size_MHz": 2.62, "highest_NQR_line_MHz": 1.47}, "S2": {"Vzz_1e21_V_per_m2": -0.33, "asymmetry": 0.26, "isotope": "33S", "quadrupole_coupling_size_MHz": 0.55, "highest_NQR_line_MHz": 0.278}, "S3": {"Vzz_1e21_V_per_m2": -1.86, "asymmetry": 0.25, "isotope": "33S", "quadrupole_coupling_size_MHz": 3.12, "highest_NQR_line_MHz": 1.57}}}, "structure": {"cell": {"a": 7.915, "b": 6.957, "c": 6.803}, "sites": [["Ag", "2a", 0, 0.1535, 0], ["Ag", "4b", 0.2488, 0.3236, 0.4932], ["Nb", "2a", 0, 0.8235, 0.5136], ["S", "2a", 0, 0.1332, 0.6298], ["S", "2a", 0, 0.8257, 0.178], ["S", "4b", 0.2388, 0.6675, 0.6244]], "relaxed_in": "r²SCAN", "starting_structure": "a calculated one from the Open Quantum Materials Database"}, "ground_state": {"method": "r²SCAN", "program": "dft", "energy_above_hull_meV_per_atom": 9, "magnetic_order": "none"}, "notes_on_the_results": {"notes": ["Among the atoms of Nb, Vzz lies along 2 different directions.", "By Löwdin's projections, Nb's d orbitals hold 3.83 electrons, and dxy + dx²−y² − (dxz + dyz)/2 − dz² is 0.00, with z along the axis of Vzz. These counts move charge from anions to cations, so they compare only between sites with like neighbours, and to about 0.03 electron. A positive imbalance makes Vzz more positive, but uneven p orbitals, which aren't counted, often outweigh it.", "Where the asymmetry is near 1, Vzz's sign and axis say little.", "The remaining notes are on the crystal's structure and ground state.", "The crystal lies 9 meV per atom above another structure of this formula, one built by analogy with a form of Cu₃NbS₄, in space group P-43m."]}, "run_times": {"this_property": ["r²SCAN single point with electric field gradients (16 atoms, 96 k-points): 28 s on 4 vCPUs (AMD EPYC).", "r²SCAN single point (16 atoms, 96 k-points): 42 s on 4 vCPUs (AMD EPYC).", "Together these used 4.7 vCPU-minutes."]}}